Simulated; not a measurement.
{"formula": "CaRh4Si2", "space_group": "P4_2/mnm", "property": "plasma frequency and Fermi velocity", "method": {"name": "r²SCAN", "program": "The DFT code and BoltzTraP2 26.3.1", "known_error": "In our tests on 28 metals, its plasma frequencies missed the measured ones by 13% in the median and were mostly too high, most of all in the magnets Fe and FeSn, at 1.7 and 2.6 times the measured."}, "notes": ["BoltzTraP2 interpolated the bands from 1575 irreducible k-points. The sums over the Fermi surface are at 300 K, without spin–orbit coupling. The plasma frequency is Drude's, unscreened. All electrons are taken to have one mean free path λ, which isn't calculated. Correlations that make electrons heavier are left out."], "structure": {"cell": {"a": 7.594, "c": 3.749}, "sites": [["Ca", "2a", 0, 0, 0], ["Rh", "8i", 0.1659, 0.5738, 0], ["Si", "4f", 0.2706, 0.2706, 0]], "relaxed_in": "r²SCAN", "starting_structure": "a calculated one from the Alexandria database"}, "values": {"plasma_frequency_eV": 3.51, "rms_fermi_velocity_1e5_m_per_s": 2.98, "resistivity_times_mean_free_path_1e-16_ohm_m2": 13.6, "lowest_plasma_frequency_eV": 2.6, "highest_plasma_frequency_eV": 4.84, "resistivity_times_mean_free_path_along_best_axis_1e-16_ohm_m2": 7.65, "resistivity_times_mean_free_path_along_worst_axis_1e-16_ohm_m2": 22.4}, "ground_state": {"method": "r²SCAN", "program": "dft", "energy_above_hull_meV_per_atom": 92, "magnetic_order": "none"}, "notes_on_the_results": {"notes": ["The plasma frequency is 2.60 eV in the ab plane and 4.84 along c, with a root mean square of 3.51. On their own k-mesh, these sums have 0.82 states per eV and atom at the Fermi level.", "The resistivity times λ is 22.4 × 10⁻¹⁶ Ω m² in the ab plane and 7.65 along c, with a harmonic mean of 13.6."]}, "run_times": {"this_property": ["r²SCAN single point with band energies (14 atoms, 216 k-points, bands at 48 k-points): 15 s on 4 vCPUs (AMD EPYC).", "r²SCAN single point with band energies, 9 runs (14 atoms, 216 k-points): from 15 s to 42 s (both of those: bands at 320 k-points) on 16 vCPUs, summing to 4.3 min.", "BoltzTraP2, band interpolation and Boltzmann transport, 5 runs (14 atoms, 10 bands): from 4 s (106 irreducible k-points) to 31 s (1,575 irreducible k-points) on 4 vCPUs (AMD EPYC), summing to 55 s.", "Together these used 73 vCPU-minutes."]}}